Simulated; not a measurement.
{"material": "amorphous Sb₅₈Te₄₂", "family": "selector and phase-change alloys", "design": {"base": "Te", "second": "Sb", "second_percent": 58, "third": null, "third_percent": 0, "fourth": null, "fourth_percent": 0}, "nominal_atomic_percent": {"Sb": 58.0, "Te": 42.0}, "method": "One cell of this glass, which learned potentials quenched from the melt and DFT then relaxed. One cell's values scatter about the glass's. The melts were cooled under a load, which was chosen to bring six trial glasses near their measured densities. So fast a quench leaves more disorder than a real glass has, and the composition may really crystallise or unmix. VASP then calculated the cells in r²SCAN+rVV10 at one k-point, without spin. A cell counts as relaxed if no force is over 0.15 eV/Å. A learned potential proposes how the ions follow a strain or a field, and directions in which it slides are pinned. That can leave one cell's modulus a fifth too high. The moduli are Voigt's averages, an upper bound. Neighbours are counted within 0.4 Å of the sum of their covalent radii but not across four-membered rings, and their means are over the atoms. The mean bond length averages each kind of bond's median. The formation energy is from the elements' crystals and molecules, whose runs had their own cutoff and k-meshes, with no correction. The electrons' responses are plain r²SCAN's. The spectrum is of independent electrons on a finer mesh, with the empty bands raised by HSE06's shift. Tauc's line is fitted where α is 100,000 to 400,000 per cm. The index is at 1550 nm, from that spectrum alone. The index leaves out the defects' absorption, below the Tauc gap or under 0.25 eV in r²SCAN. A nearly gapless cell's index can be a fifth from the others'.", "check_against_measurements": {"summary": "Against measurements on chalcogenide films and glasses, this method's mean error, and its root-mean-square error in a change, were: density 3% low and 4% (32 cases, and 1 with no value); Young's modulus 14% low and 20% (32 cases); index 7% high and 11% (18 cases); dielectric constant κ 4% high and 24% (8 cases, and 2 with no value); Tauc gap 22% low and 29% (27 cases). Over amorphous materials of all sorts, they were 1% high and 2% for 50 bond lengths, and 1% high and 13% for 53 coordination numbers. Between like materials the Tauc gap did no better than predicting no change. There were too few cases to judge dielectric constant κ. No formation energy or thermal conductivity was compared.", "properties": {"density": {"bar": "met", "least_change_taken_as_resolved": "10%"}, "Young's modulus": {"bar": "missed, with an error in a change of 20%, against a bar of 13% and 44% for predicting no change", "least_change_taken_as_resolved": "22%"}, "refractive index": {"bar": "missed, with an error in a change of 11%, against a bar of 3.5% and 22% for predicting no change", "least_change_taken_as_resolved": "13%"}, "mean bond length": {"bar": "missed, with an error in a change of 2.7% among films, against a bar of 2% and 22% for predicting no change", "least_change_taken_as_resolved": "4%"}, "mean coordination number": {"bar": "missed, with an error in a change of 13% (15% among films), against a bar of 10% and 69% for predicting no change", "least_change_taken_as_resolved": "17%"}}, "failed": {"Tauc gap, between like materials": "an error in a change of 29%, against a bar of 9% and 24% for predicting no change"}}, "atoms_in_the_cell": {"Sb": 58, "Te": 42}, "density_g_per_cm3": 6.003, "youngs_modulus_gpa": 26.405, "mean_coordination": 2.76, "mean_bond_length_angstrom": 2.907, "formation_energy_ev_per_atom": 0.052, "refractive_index": 5.775, "tauc_gap_ev": 0.391, "bulk_modulus_gpa": 19.404, "shear_modulus_gpa": 10.37, "hse06_gap_between_levels_at_gamma_ev": 0.298, "failures": ["It gave no response to a field. Its gap in r²SCAN is under 0.25 eV, which is too narrow for a finite field."], "structure_from_the_learned_potential": {"cubic_cell_side_angstrom": 14.869, "positions_angstrom": {"Sb": [[1.411, 7.1, 0.281], [3.626, 7.328, 6.625], [1.88, 0.853, 3.453], [3.481, 3.294, 3.713], [2.518, 14.503, 10.917], [4.077, 11.901, 13.95], [0.497, 9.521, 9.589], [10.443, 3.661, 13.489], [12.783, 14.31, 12.983], [13.773, 3.678, 13.285], [4.916, 0.413, 1.661], [11.94, 3.211, 6.942], [8.858, 8.859, 10.068], [6.719, 10.424, 1.169], [5.774, 14.331, 13.921], [10.064, 10.959, 13.579], [2.101, 7.175, 9.266], [6.317, 13.159, 6.829], [10.435, 5.896, 1.068], [1.85, 13.024, 0.559], [11.241, 12.436, 9.657], [0.12, 10.795, 14.52], [0.768, 14.79, 13.431], [8.097, 12.854, 4.432], [3.704, 8.014, 11.536], [7.225, 3.932, 1.868], [4.503, 3.266, 1.02], [13.134, 11.562, 3.515], [2.886, 0.9, 7.5], [0.628, 5.385, 11.525], [13.493, 3.598, 3.229], [6.531, 5.024, 12.431], [14.373, 1.236, 1.795], [6.707, 2.747, 6.235], [2.978, 9.859, 2.941], [9.969, 7.228, 7.564], [0.649, 10.651, 6.899], [10.585, 4.732, 9.121], [6.754, 12.275, 11.223], [10.156, 14.252, 5.955], [13.083, 1.575, 10.959], [7.063, 6.823, 7.133], [12.014, 7.079, 3.37], [2.589, 11.572, 11.469], [12.286, 7.308, 12.523], [1.144, 2.488, 14.678], [8.582, 11.561, 8.878], [7.267, 8.269, 3.143], [12.851, 8.492, 8.482], [1.088, 5.946, 6.141], [14.064, 14.079, 6.251], [11.489, 9.648, 10.874], [3.812, 4.259, 9.866], [9.673, 2.172, 5.509], [9.241, 11.863, 1.437], [0.191, 8.076, 12.678], [6.055, 2.587, 10.743], [8.819, 14.526, 0.183]], "Te": [[7.628, 4.049, 8.543], [3.186, 5.412, 12.971], [4.435, 14.688, 5.294], [4.454, 7.426, 3.419], [10.612, 2.875, 2.883], [8.013, 0.244, 7.992], [9.212, 5.896, 11.919], [6.723, 9.53, 5.933], [7.595, 9.818, 12.573], [10.3, 2.037, 11.101], [7.488, 6.554, 0.726], [11.448, 1.09, 0.276], [14.288, 8.168, 5.598], [1.252, 13.333, 8.28], [13.351, 5.71, 9.309], [6.892, 5.269, 4.714], [0.853, 12.634, 4.124], [12.782, 12.204, 0.709], [1.473, 5.249, 3.363], [3.919, 3.812, 7.033], [10.395, 9.394, 3.26], [14.189, 11.997, 11.783], [4.126, 1.469, 12.791], [9.38, 10.454, 6.152], [12.094, 14.243, 3.77], [4.986, 14.634, 9.387], [5.18, 11.921, 2.948], [12.166, 0.551, 8.334], [3.305, 10.118, 6.147], [12.343, 11.368, 7.095], [9.701, 13.523, 12.215], [5.901, 6.867, 10.245], [10.645, 5.572, 5.329], [4.761, 10.674, 9.851], [0.482, 1.794, 5.761], [0.046, 8.943, 2.109], [1.52, 2.528, 10.104], [7.785, 2.74, 14.13], [7.538, 0.555, 2.83], [13.425, 5.233, 0.831], [11.318, 8.421, 0.063], [3.567, 8.992, 0.121]]}}, "structure_relaxed_by_dft": {"cubic_cell_side_angstrom": 15.09, "positions_angstrom": {"Sb": [[1.409, 7.28, 0.179], [3.495, 7.394, 6.935], [1.955, 0.982, 3.481], [3.538, 3.426, 3.808], [2.605, 14.879, 11.091], [4.262, 12.314, 14.228], [0.449, 9.818, 9.648], [10.437, 3.545, 13.762], [13.044, 14.585, 13.242], [14.017, 3.721, 13.56], [5.061, 0.432, 1.635], [11.983, 2.887, 7.252], [9.022, 8.667, 10.078], [6.842, 10.584, 1.182], [5.835, 14.757, 14.004], [10.097, 11.188, 13.754], [1.955, 7.4, 9.476], [6.662, 13.432, 6.845], [10.611, 5.957, 1.031], [1.941, 13.343, 0.539], [11.306, 12.455, 9.94], [0.241, 11.007, 14.723], [0.807, 15.071, 13.591], [8.297, 13.089, 4.444], [3.773, 8.234, 11.63], [7.409, 3.958, 1.927], [4.679, 3.327, 1.151], [13.48, 11.722, 3.416], [3.063, 0.677, 7.566], [0.52, 5.481, 11.763], [13.852, 3.767, 3.187], [6.61, 5.203, 12.583], [14.705, 1.37, 1.801], [6.504, 3.022, 6.37], [3.12, 9.974, 2.834], [10.143, 7.253, 7.662], [0.636, 10.725, 6.879], [10.729, 4.767, 9.296], [7.058, 12.276, 11.107], [10.539, 14.124, 5.935], [13.139, 1.634, 11.129], [7.258, 7.013, 7.21], [12.093, 7.024, 3.387], [2.82, 12.023, 11.77], [12.44, 7.465, 12.858], [1.206, 2.56, 14.858], [8.774, 11.37, 8.894], [7.418, 8.406, 3.121], [13.015, 8.7, 8.734], [1.03, 6.005, 6.173], [14.496, 14.234, 6.168], [11.549, 9.628, 11.084], [3.787, 4.434, 10.026], [9.607, 1.743, 6.036], [9.376, 12.041, 1.382], [0.07, 8.359, 12.874], [6.078, 2.79, 10.904], [8.855, 14.731, 0.25]], "Te": [[7.692, 4.106, 8.69], [3.157, 5.635, 13.067], [4.646, 14.873, 5.381], [4.669, 7.632, 3.514], [10.967, 3.161, 3.122], [8.294, 0.26, 8.197], [9.307, 5.964, 12.194], [7.008, 9.598, 5.874], [7.628, 10.07, 12.802], [10.343, 2.032, 11.326], [7.652, 6.551, 0.773], [11.269, 1.152, 0.534], [14.443, 8.197, 5.743], [1.31, 13.421, 8.219], [13.41, 5.839, 9.606], [6.965, 5.376, 4.83], [0.91, 12.957, 4.037], [13.064, 12.356, 0.687], [1.651, 5.514, 3.392], [3.84, 3.804, 7.217], [10.639, 9.529, 3.377], [14.134, 12.296, 11.999], [4.058, 1.592, 12.916], [9.776, 10.328, 6.005], [12.25, 14.364, 3.692], [5.048, 14.976, 9.475], [5.24, 11.998, 2.986], [12.558, 0.342, 8.638], [3.274, 10.107, 6.244], [12.487, 11.421, 7.488], [9.82, 13.733, 12.442], [5.853, 6.913, 10.293], [10.866, 5.269, 5.224], [4.764, 10.913, 10.015], [0.471, 1.784, 5.797], [0.058, 9.197, 2.018], [1.386, 2.862, 10.369], [7.742, 2.799, 14.329], [7.708, 0.534, 2.916], [13.7, 5.402, 0.789], [11.29, 8.585, 0.1], [3.55, 9.15, 0.022]]}}, "run_times": ["melt and quench on a learned NEP in LAMMPS, and an anneal on PET-MAD-S 1.6, 6 runs (100 atoms): 1,549 to 1,706 s each on 4 vCPUs (AMD EPYC).", "r²SCAN+rVV10 relaxation in VASP, 6 runs (100 atoms): 761 to 1,752 s each on 16 vCPUs (AMD EPYC).", "r²SCAN response to a field in VASP (100 atoms): 15,317 s on 16 vCPUs (AMD EPYC).", "r²SCAN+rVV10 force constants in VASP (100 atoms): 723 s on 16 vCPUs (AMD EPYC).", "r²SCAN+rVV10 elastic constants in VASP, 6 runs (100 atoms): 1,258 to 2,145 s each on 16 vCPUs (AMD EPYC).", "HSE06 levels in VASP, 4 runs (100 atoms): 147 to 256 s each on 16 vCPUs (AMD EPYC).", "r²SCAN optical spectrum in VASP, 4 runs (100 atoms): 473 to 1,103 s each on 16 vCPUs (AMD EPYC).", "r²SCAN response to a field in VASP, with no result, 3 runs: 87 to 118 s each on 16 vCPUs (AMD EPYC)."]}